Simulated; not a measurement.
{"material": "amorphous Nb₀.₈Ti₀.₂O₂.₀₆N₀.₂₃ on 4H-SiC", "family": "amorphous insulators on GaN and silicon carbide", "design": {"channel": "4H-SiC", "host": "Nb", "guest": "Ti", "share": 0.2, "nitrogen": 0.1}, "what": "one cell of amorphous Nb₀.₈Ti₀.₂O₂.₀₆N₀.₂₃", "formula": "Nb25Ti6N7O64", "method": "Quenched from the melt with the learned potential PET-MAD, which also gave the vibrations, and relaxed with its cell in r²SCAN (our DFT code). The gap with vibrations is from one snapshot, so its difference from the gap at rest is noisy. A gap is at Γ. It passes over one filled level for every 20 anions, and up to as many empty ones that are spread over fewer than ten atoms. The optical permittivity is from r²SCAN in VASP.", "check_against_measurements": {"summary": "Barriers for holes were compared with 18 photoemission values from three groups, mostly of simple oxides on GaN. A change of insulator within one group's values was 0.63 eV off, against 1.03 eV for predicting no change, but among the metal oxides alone it was hardly better than predicting no change. Barriers for electrons failed the same check (1.6 eV off, no better than no change), and oxynitrides, the interface's own dipole and the other properties are unchecked.", "properties": {"barrier for holes": {"bar": "missed, with an error in a change of 0.63 eV, where 0.5 was allowed and predicting no change gives 1.03", "least_change_taken_as_resolved": "0.65 eV"}}, "failed": {"barrier for electrons": "an error in a change of 1.63 eV, against a bar of 0.50 and 1.60 for predicting no change"}}, "known_limit": "Against 12 measured cases on GaN and SiC, ten of this method's conduction edges were within about 0.8 eV, as often high as low. MgO's was about 3 eV too low, and that of an oxide of Al and Ti 1.5 eV too high. So a change in the barrier for electrons between insulators was no better than predicting none.", "caveats": ["By our own rule, a cell is partly crystallised if its cations' strongest Bragg peak is over half a perfect crystal's. Glassy ones have 0.15 to 0.4 of it, and some lie between.", "The hybrid's gaps of these glasses can miss those of real films by about 2 eV either way. Silica's is 9.9 eV against a measured 8.9 (Afanas'ev and Stesmans, 2000), and MgO's barriers on GaN are 2.3 eV for holes and 0.1 for electrons, against a measured 1.2 and 2.8 (Supardan and colleagues, 2019)."], "quench_ps": 13.8, "partly_crystallised": false, "gap_ev": {"r2scan": 2.81, "hse06": 3.669, "dielectric_dependent_pbe0": 4.431, "dielectric_dependent_pbe0_with_vibrations": 4.518}, "cations": {"Nb": {"anions_around": 5.32, "median_bond_angstrom": 1.942}, "Ti": {"anions_around": 5.333, "median_bond_angstrom": 1.896}}, "largest_force_left_ev_angstrom": 0.052, "structure_from_learned_potential": {"lattice_angstrom": [[12.423, 0.0, 0.0], [0.0, 12.423, 0.0], [0.0, 0.0, 12.423]], "sites_fractional": [["O", 0.4314, 0.9831, 0.7906], ["O", 0.427, 0.7441, 0.1543], ["O", 0.3272, 0.3838, 0.6419], ["N", 0.5385, 0.9968, 0.4892], ["Nb", 0.7516, 0.8884, 0.7639], ["O", 0.3118, 0.9568, 0.5213], ["N", 0.4168, 0.5822, 0.539], ["O", 0.3957, 0.7879, 0.9328], ["O", 0.7383, 0.3637, 0.0861], ["Ti", 0.0903, 0.1297, 0.0694], ["Nb", 0.0175, 0.1638, 0.5783], ["Nb", 0.9768, 0.4507, 0.5076], ["O", 0.9409, 0.0136, 0.2614], ["O", 0.9222, 0.1101, 0.4729], ["Nb", 0.7012, 0.9279, 0.2245], ["O", 0.1193, 0.4764, 0.5277], ["O", 0.0396, 0.6031, 0.9355], ["Nb", 0.6606, 0.8956, 0.5027], ["O", 0.2798, 0.859, 0.2384], ["O", 0.1375, 0.3808, 0.2563], ["O", 0.0265, 0.8423, 0.8402], ["O", 0.6191, 0.8423, 0.8283], ["O", 0.172, 0.218, 0.976], ["O", 0.9535, 0.7778, 0.0308], ["Nb", 0.4742, 0.8383, 0.2694], ["O", 0.0563, 0.3744, 0.8372], ["Nb", 0.3313, 0.8206, 0.0631], ["Nb", 0.8598, 0.0701, 0.9809], ["O", 0.3959, 0.4016, 0.2432], ["O", 0.8708, 0.4696, 0.9325], ["O", 0.1992, 0.2274, 0.7289], ["O", 0.3764, 0.1617, 0.5633], ["N", 0.8497, 0.2402, 0.2744], ["O", 0.5653, 0.2041, 0.1383], ["Ti", 0.2735, 0.2529, 0.5928], ["Nb", 0.9822, 0.3281, 0.2367], ["O", 0.7506, 0.9755, 0.3871], ["Nb", 0.8987, 0.7257, 0.5943], ["Nb", 0.1031, 0.2179, 0.8418], ["Ti", 0.8464, 0.3353, 0.9877], ["O", 0.9571, 0.4266, 0.3604], ["O", 0.9671, 0.1907, 0.9662], ["Nb", 0.4666, 0.8514, 0.8092], ["N", 0.714, 0.9489, 0.6348], ["O", 0.044, 0.784, 0.5974], ["Ti", 0.1866, 0.8935, 0.5519], ["Nb", 0.1578, 0.9324, 0.2774], ["Nb", 0.412, 0.0559, 0.4508], ["Nb", 0.8492, 0.3053, 0.7066], ["O", 0.3737, 0.9638, 0.0715], ["O", 0.0537, 0.2003, 0.1886], ["O", 0.5843, 0.8965, 0.1458], ["O", 0.2642, 0.5436, 0.3866], ["O", 0.3554, 0.2049, 0.1639], ["O", 0.8133, 0.8217, 0.2182], ["O", 0.9896, 0.0061, 0.0482], ["O", 0.149, 0.1976, 0.5207], ["O", 0.7338, 0.2747, 0.6379], ["N", 0.1801, 0.0339, 0.1465], ["O", 0.7732, 0.1754, 0.0401], ["O", 0.7166, 0.086, 0.2322], ["O", 0.8079, 0.2844, 0.8558], ["Nb", 0.2656, 0.4136, 0.3228], ["Nb", 0.4851, 0.2746, 0.2473], ["O", 0.1099, 0.0611, 0.8524], ["Ti", 0.0862, 0.9509, 0.7623], ["O", 0.0645, 0.0115, 0.6267], ["O", 0.6154, 0.8351, 0.3317], ["O", 0.9709, 0.1847, 0.731], ["O", 0.2845, 0.3456, 0.4544], ["O", 0.9489, 0.3786, 0.1073], ["O", 0.2671, 0.0573, 0.3315], ["O", 0.118, 0.919, 0.4222], ["O", 0.0524, 0.8396, 0.2189], ["O", 0.4458, 0.9874, 0.2861], ["O", 0.8105, 0.7943, 0.5013], ["O", 0.2502, 0.7547, 0.5538], ["O", 0.8996, 0.5799, 0.5361], ["O", 0.8791, 0.4579, 0.7195], ["O", 0.1991, 0.8741, 0.7108], ["Nb", 0.1545, 0.7031, 0.6966], ["Nb", 0.8497, 0.0917, 0.339], ["O", 0.4151, 0.7719, 0.3889], ["O", 0.8246, 0.0047, 0.8508], ["O", 0.7978, 0.9637, 0.0798], ["N", 0.9525, 0.3102, 0.5679], ["Nb", 0.3277, 0.0644, 0.1885], ["O", 0.4189, 0.7679, 0.6935], ["Nb", 0.9802, 0.5041, 0.8331], ["Nb", 0.2884, 0.4987, 0.5523], ["O", 0.2365, 0.5793, 0.6708], ["Nb", 0.7116, 0.2482, 0.1806], ["N", 0.8304, 0.767, 0.7247], ["O", 0.5697, 0.7765, 0.5396], ["O", 0.1914, 0.7096, 0.8383], ["O", 0.4553, 0.1887, 0.3615], ["Nb", 0.4185, 0.7291, 0.5414], ["O", 0.1868, 0.7864, 0.0376], ["O", 0.0274, 0.6156, 0.7228], ["Ti", 0.0796, 0.7431, 0.9394], ["Nb", 0.9299, 0.8746, 0.1345], ["O", 0.6257, 0.3273, 0.2838]]}, "structure_after_r2scan": {"lattice_angstrom": [[12.066, -0.067, -0.05], [-0.067, 12.34, 0.149], [-0.05, 0.149, 12.753]], "sites_fractional": [["O", 0.4062, 0.9689, 0.815], ["O", 0.419, 0.7392, 0.1777], ["O", 0.322, 0.384, 0.6382], ["N", 0.5473, 0.0056, 0.4905], ["Nb", 0.7496, 0.8842, 0.7644], ["O", 0.3109, 0.9622, 0.5187], ["N", 0.4227, 0.5885, 0.5496], ["O", 0.4033, 0.7757, 0.956], ["O", 0.723, 0.3515, 0.0731], ["Ti", 0.0957, 0.138, 0.0599], ["Nb", 0.0198, 0.1748, 0.5816], ["Nb", 0.974, 0.4538, 0.4954], ["O", 0.9879, 0.0274, 0.2822], ["O", 0.9186, 0.1206, 0.4796], ["Nb", 0.7062, 0.9177, 0.2392], ["O", 0.121, 0.4838, 0.5094], ["O", 0.0408, 0.5942, 0.9299], ["Nb", 0.6726, 0.9008, 0.5095], ["O", 0.2786, 0.875, 0.2341], ["O", 0.1393, 0.4018, 0.2543], ["O", 0.0297, 0.8321, 0.8342], ["O", 0.6125, 0.8465, 0.8273], ["O", 0.1764, 0.2166, 0.9553], ["O", 0.9509, 0.7673, 0.0224], ["Nb", 0.4651, 0.841, 0.2839], ["O", 0.0448, 0.3701, 0.8267], ["Nb", 0.3312, 0.8169, 0.0778], ["Nb", 0.8587, 0.0617, 0.9777], ["O", 0.4002, 0.4047, 0.2449], ["O", 0.8615, 0.4676, 0.9284], ["O", 0.1739, 0.2228, 0.7041], ["O", 0.3779, 0.1653, 0.5616], ["N", 0.8606, 0.2341, 0.2698], ["O", 0.5706, 0.1799, 0.1548], ["Ti", 0.2712, 0.2559, 0.5817], ["Nb", 0.9877, 0.3361, 0.2275], ["O", 0.7669, 0.9718, 0.3915], ["Nb", 0.8966, 0.7192, 0.6036], ["Nb", 0.0939, 0.2133, 0.8309], ["Ti", 0.8361, 0.33, 0.981], ["O", 0.9506, 0.4231, 0.3549], ["O", 0.9668, 0.1893, 0.9565], ["Nb", 0.4543, 0.8396, 0.8252], ["N", 0.7246, 0.9553, 0.6365], ["O", 0.0404, 0.7905, 0.6078], ["Ti", 0.1831, 0.8988, 0.554], ["Nb", 0.1473, 0.9496, 0.2867], ["Nb", 0.4178, 0.0621, 0.4514], ["Nb", 0.84, 0.3063, 0.7078], ["O", 0.3841, 0.9605, 0.0734], ["O", 0.0665, 0.218, 0.1709], ["O", 0.5831, 0.8911, 0.1633], ["O", 0.2793, 0.5576, 0.387], ["O", 0.3629, 0.2039, 0.1624], ["O", 0.8233, 0.8192, 0.2215], ["O", 0.9929, 0.006, 0.0463], ["O", 0.1453, 0.2051, 0.5041], ["O", 0.7248, 0.2755, 0.6358], ["N", 0.1842, 0.0415, 0.1342], ["O", 0.7765, 0.1683, 0.0404], ["O", 0.7388, 0.0739, 0.2326], ["O", 0.7948, 0.2808, 0.8531], ["Nb", 0.2712, 0.429, 0.3244], ["Nb", 0.4871, 0.2737, 0.2466], ["O", 0.1034, 0.056, 0.8421], ["Ti", 0.0814, 0.9467, 0.7542], ["O", 0.071, 0.0124, 0.6189], ["O", 0.6145, 0.8392, 0.3471], ["O", 0.9568, 0.1796, 0.729], ["O", 0.2902, 0.3535, 0.4506], ["O", 0.938, 0.3831, 0.104], ["O", 0.2518, 0.0623, 0.3251], ["O", 0.1175, 0.899, 0.4206], ["O", 0.0593, 0.8465, 0.2032], ["O", 0.4415, 0.9938, 0.2973], ["O", 0.8106, 0.7907, 0.5089], ["O", 0.2476, 0.7584, 0.5621], ["O", 0.8969, 0.5776, 0.5352], ["O", 0.8601, 0.461, 0.7242], ["O", 0.2019, 0.876, 0.7109], ["Nb", 0.1564, 0.7042, 0.7003], ["Nb", 0.8696, 0.0912, 0.3417], ["O", 0.4089, 0.7806, 0.4044], ["O", 0.8291, 0.9917, 0.851], ["O", 0.798, 0.9548, 0.0727], ["N", 0.955, 0.3202, 0.5764], ["Nb", 0.3298, 0.059, 0.1808], ["O", 0.4107, 0.7625, 0.706], ["Nb", 0.97, 0.5019, 0.828], ["Nb", 0.2896, 0.5043, 0.551], ["O", 0.2284, 0.5763, 0.6661], ["Nb", 0.7163, 0.2365, 0.1756], ["N", 0.8222, 0.7572, 0.7279], ["O", 0.5723, 0.7867, 0.5537], ["O", 0.2007, 0.704, 0.8374], ["O", 0.4584, 0.1993, 0.3664], ["Nb", 0.421, 0.7359, 0.5563], ["O", 0.1873, 0.7782, 0.0366], ["O", 0.0197, 0.6181, 0.7216], ["Ti", 0.0834, 0.7338, 0.9352], ["Nb", 0.9347, 0.8653, 0.121], ["O", 0.6342, 0.3273, 0.2692]]}, "run_times": ["r²SCAN and HSE06 on the channel's crystal in our DFT code (8 atoms): 8 s on 16 vCPUs (Intel Xeon).", "melt, quench and vibrations of the glass with PET-MAD, 6 runs (102 atoms): 1,437 to 2,042 s each on 4 vCPUs (AMD EPYC, Intel Xeon).", "r²SCAN relaxation of the glass in our DFT code, 6 runs (102 atoms): 473 to 756 s each on 16 vCPUs (AMD EPYC, Intel Xeon).", "levels of the glass in our DFT code, once with HSE06 and twice with dielectric-dependent PBE0, 6 runs (102 atoms): 294 to 626 s each on 16 vCPUs (AMD EPYC, Intel Xeon).", "melt and quench of the insulator on the channel with PET-MAD, 10 runs (278 atoms): 793 to 4,846 s each on 16 vCPUs (AMD EPYC, Intel Xeon).", "r²SCAN relaxation of the stack in our DFT code, 10 runs (374 atoms): 281 to 1,513 s each on 16 vCPUs (AMD EPYC, Intel Xeon)."]}